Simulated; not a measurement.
{"formula": "RhCuZn2", "space_group": "Fm-3m", "property": "Bader charges", "method": {"name": "r²SCAN, with Bader's analysis of the density", "program": "our DFT code", "known_error": "In our tests on over 100 crystals, our DFT code's and VASP's mean charges of an element differed by 0.01 e in the median, and by about 0.3 e at most, in perchlorates, where our DFT code's match a calculation with all the electrons."}, "notes": ["A Bader charge is not an oxidation state: in a salt it's usually smaller, and in an alloy it also counts how the atoms share the space.", "Our own script averages the atoms' charges, and gives any maximum of the density on a bond between two like atoms of a non-metal or metalloid to those atoms.", "Electrons between the atoms, as in an electride, count as an atom's unless the density has a maximum there."], "values": {"mean_charges_e": {"Rh": -0.69, "Cu": 0.01, "Zn": 0.34}, "mean_basin_volumes_Å3": {"Rh": 17.1, "Cu": 12.0, "Zn": 11.3}}, "structure": {"cell": {"a": 5.911}, "sites": [["Rh", "4a", 0, 0, 0], ["Cu", "4b", 0.5, 0.5, 0.5], ["Zn", "8c", 0.25, 0.25, 0.25]], "relaxed_in": "r²SCAN", "starting_structure": "a calculated one from the Open Quantum Materials Database"}, "ground_state": {"method": "r²SCAN", "program": "our DFT code", "energy_above_hull_meV_per_atom": 52, "magnetic_order": "none"}, "notes_on_the_results": {"notes": ["The remaining notes are on the crystal's structure and ground state.", "The crystal lies 52 meV per atom above another structure of this formula, one from OQMD in space group P4/mmm."]}, "run_times": {"this_property": ["Our DFT code, r²SCAN single point with Bader charges (4 atoms, 16×16×16 k-mesh): 7 s on 4 vCPUs (AMD EPYC)."]}}